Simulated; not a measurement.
{"material": "amorphous SiO₂/largely crystalline HfO₂ with an oxide layer of 75% Rb and 25% Mg", "family": "dipole layers between amorphous silica and largely crystalline hafnia", "design": {"dopant": "Rb", "codopant": "Mg", "share": 25}, "added_cations_1e14_per_cm2": {"Mg": 1.81, "Rb": 5.44}, "method": "Learned potentials made this structure. NEP89 quenched the two films, and PET-MAD relaxed them, and then, with every mass set to 25 u, melted the middle of the stack at 5000 K, held it at 3200 K for 4.5 ps, cooled it to 1400 K in 9 ps and then to 100 K, and relaxed it. r²SCAN at 500 eV (PAW, Γ point, dipole correction) then relaxed it for up to 12 steps, towards 0.12 eV/Å. Atoms tagged 0 stayed where the potentials put them, and those tagged 2 moved as one body. The undoped stacks' and crystalline oxides' values were calculated beforehand in the DFT code, with the same PAW files. A threshold shift is the vacuum step of a blank, which is the same stack with a layer of HfO₂, less this stack's.", "check_against_measurements": "This method missed its check: for six elements, differences between mean shifts were 0.32 V off, where 0.25 was allowed and predicting no change gives 0.44. That supports a large change's direction, and not its size. The other quantities are unchecked. No measured shift was compared for Rb.", "limits": "There is no silicon channel, gate metal or fixed charge, and the layer was put at the interface by hand. The potentials have no explicit long-range electrostatics. PET-MAD's energies favour large dipoles more than r²SCAN's do, so it probably exaggerates differences between layers. The slab's free faces can set its gap. The melt's height is fixed by an assumed volume for each oxide, which the added thickness mostly repeats.", "note": "This is one small glass. Its step scatters from glass to glass by 0.6 to 1.2 V, depending on the layer, so only the mean of many is a prediction. A state's shares are as the DFT code divides it among the atoms, and another division would give other shares.", "zero_of_the_shifts": "The blank only adds HfO₂ to HfO₂, which should shift nothing, yet its vacuum step lies 0.26 ± 0.05 V from that of the stack with no layer, for an unknown cause. So the zero of these shifts is unsure by about that much, and those from the blank were mostly more negative than the measured ones.", "threshold_shift_of_all_cells_V": {"mean": -1.719, "standard_error": 0.12, "cells": 122, "mean_from_the_stack_with_no_layer": -1.463}, "r2SCAN": {"vacuum_step_hafnia_less_silica_eV": 2.388, "slab_gap_eV": 1.66, "highest_filled_state_shares": {"O": 0.92, "Si": 0.0, "Hf": 0.04, "Rb": 0.03, "Mg": 0.02}, "lowest_empty_state_shares": {"O": 0.58, "Si": 0.41, "Hf": 0.0, "Rb": 0.01, "Mg": 0.0}, "threshold_shift_V": -4.006, "largest_force_left_eV_per_angstrom": 0.105, "dopants": {"Mg": {"effective_coordination_number": 3.75, "oxygen_bond_angstrom": 1.957, "share_of_its_oxygens_on_Si": 0.29, "share_of_its_oxygens_on_Hf": 0.71}, "Rb": {"effective_coordination_number": 5.66, "oxygen_bond_angstrom": 2.862, "share_of_its_oxygens_on_Si": 0.68, "share_of_its_oxygens_on_Hf": 0.39}}, "Si_O_Si_bridges": 45, "oxygens_on_one_Si": 6, "O_O_bonds": 0}, "structure_from_the_learned_potentials": {"cell_angstrom": [10.5, 10.5, 29.0], "elements": "O O O O O O Si Si O Si Si O Si Si O O O Si O O O O O Si O Si O O O O O O Si O O Si Si Si O Si O O O O Si O O O Si O O Si Si Si O Si O O O Si O Si O O O Si O O O Si O O O Hf O Hf O O Hf O O O O O Hf Hf O O O O O O Hf O Hf O O O O Hf O O O O O O Hf Hf Hf Hf O O Hf O O O Hf Hf O O O Hf O O O Hf Hf Hf O Hf O O O Hf Hf O O Hf O O O O O Hf O O Rb Rb Mg O Rb O O Mg Rb Rb Rb", "tags": "0100101101011100000011111000011001011101100101010000111000100011111111112112211222121222121121121111222111121211222221222121222221211211121121111111111111111", "positions_angstrom": [[6.141, 8.973, 7.362], [7.844, 4.627, 12.956], [9.391, 1.949, 9.122], [10.166, 5.298, 6.316], [8.919, 9.594, 13.45], [6.963, 2.756, 8.474], [8.319, 3.186, 9.242], [9.31, 0.509, 12.72], [1.742, 6.793, 5.544], [4.091, 8.692, 10.584], [8.683, 5.002, 6.922], [1.686, 3.247, 13.272], [8.618, 3.407, 12.229], [1.698, 0.143, 16.449], [5.403, 3.307, 6.516], [3.148, 7.397, 7.72], [1.824, 9.548, 8.045], [3.17, 6.574, 6.316], [3.683, 3.306, 8.494], [4.172, 9.455, 9.111], [6.75, 5.675, 10.769], [8.592, 1.978, 13.061], [2.713, 8.148, 11.297], [3.556, 3.272, 10.144], [4.908, 7.312, 10.258], [0.199, 6.823, 6.066], [8.494, 9.266, 6.638], [4.538, 7.1, 5.587], [6.724, 8.22, 5.066], [2.916, 0.883, 12.901], [1.493, 5.742, 11.825], [7.877, 6.436, 6.7], [0.592, 8.653, 8.632], [2.005, 3.442, 10.647], [10.077, 9.801, 9.115], [9.051, 0.434, 9.578], [1.299, 7.344, 11.432], [4.397, 0.926, 12.13], [7.638, 0.006, 8.876], [9.342, 7.928, 13.36], [1.55, 8.523, 18.34], [3.407, 5.007, 6.567], [8.854, 4.558, 8.495], [10.139, 3.857, 11.866], [5.357, 8.448, 6.005], [9.267, 7.134, 14.73], [4.016, 9.436, 6.347], [2.983, 9.709, 16.207], [8.147, 7.855, 5.856], [7.968, 3.675, 6.236], [6.979, 1.038, 6.529], [7.304, 10.127, 7.349], [1.678, 1.607, 13.597], [5.297, 5.745, 10.032], [4.166, 1.929, 10.813], [4.506, 4.257, 7.483], [0.11, 7.644, 7.468], [5.345, 5.358, 8.396], [4.637, 9.843, 11.581], [3.329, 9.028, 7.795], [9.567, 7.525, 5.088], [6.842, 2.643, 6.864], [7.919, 3.231, 10.784], [5.49, 1.291, 13.177], [0.685, 7.63, 9.922], [7.164, 6.052, 12.368], [4.304, 4.639, 10.681], [1.688, 1.487, 15.275], [5.955, 6.573, 13.191], [1.229, 4.115, 11.908], [8.961, 0.278, 11.161], [0.357, 0.851, 13.051], [10.329, 3.72, 23.932], [3.434, 9.466, 18.537], [8.46, 8.324, 18.209], [10.328, 10.411, 22.406], [5.078, 9.292, 22.119], [6.861, 5.457, 20.181], [5.066, 6.823, 19.79], [5.077, 6.57, 21.92], [5.078, 4.041, 22.11], [6.826, 3.721, 23.929], [3.321, 2.769, 19.941], [8.578, 9.296, 22.114], [5.086, 1.687, 19.783], [6.828, 5.159, 22.4], [10.33, 6.527, 23.872], [10.326, 1.277, 23.883], [6.814, 2.72, 20.009], [1.577, 9.291, 22.115], [10.275, 5.472, 20.274], [5.048, 5.556, 18.254], [1.577, 7.818, 23.503], [5.169, 0.292, 18.293], [3.377, 4.286, 18.394], [8.579, 4.046, 22.117], [5.14, 8.307, 18.203], [3.353, 5.489, 20.264], [7.132, 4.421, 16.402], [6.798, 9.46, 18.762], [5.085, 1.32, 21.922], [8.578, 6.573, 21.917], [3.325, 8.967, 23.934], [6.814, 0.198, 20.333], [3.368, 8.005, 19.99], [2.049, 0.655, 17.979], [6.795, 4.248, 18.342], [1.578, 2.572, 23.508], [8.547, 6.844, 19.793], [5.077, 7.82, 23.506], [1.581, 5.646, 18.341], [8.609, 3.102, 18.337], [10.33, 5.157, 22.4], [3.328, 6.524, 23.875], [1.582, 6.568, 21.917], [10.326, 8.968, 23.93], [3.328, 10.405, 22.405], [10.141, 9.437, 18.496], [6.827, 6.527, 23.874], [6.828, 8.969, 23.932], [8.579, 1.325, 21.922], [1.604, 1.702, 19.766], [1.58, 4.039, 22.113], [8.679, 5.679, 18.168], [3.329, 3.718, 23.93], [3.329, 5.157, 22.4], [8.577, 7.823, 23.502], [5.079, 2.573, 23.504], [3.33, 1.276, 23.875], [8.571, 1.699, 19.814], [1.574, 1.318, 21.925], [6.809, 7.993, 20.14], [8.439, 0.321, 18.309], [6.828, 10.411, 22.407], [10.306, 4.284, 18.56], [10.434, 0.2, 20.081], [10.256, 7.982, 19.987], [8.578, 2.573, 23.509], [3.293, 0.188, 20.214], [1.467, 3.082, 18.178], [6.832, 1.278, 23.882], [10.364, 2.748, 20.082], [5.112, 3.03, 18.183], [1.578, 6.952, 19.82], [10.311, 4.364, 16.4], [3.175, 4.178, 16.413], [8.655, 1.874, 15.97], [5.562, 8.952, 14.289], [8.737, 5.533, 16.102], [8.37, 7.195, 12.221], [4.737, 1.591, 15.912], [0.334, 7.963, 12.585], [0.192, 10.097, 16.526], [1.466, 3.425, 16.207], [8.139, 7.563, 9.473], [1.579, 6.967, 15.902], [5.13, 4.517, 14.602]]}, "structure_after_r2SCAN": {"cell_angstrom": [10.5, 10.5, 29.0], "elements": "O O O O O O Si Si O Si Si O Si Si O O O Si O O O O O Si O Si O O O O O O Si O O Si Si Si O Si O O O O Si O O O Si O O Si Si Si O Si O O O Si O Si O O O Si O O O Si O O O Hf O Hf O O Hf O O O O O Hf Hf O O O O O O Hf O Hf O O O O Hf O O O O O O Hf Hf Hf Hf O O Hf O O O Hf Hf O O O Hf O O O Hf Hf Hf O Hf O O O Hf Hf O O Hf O O O O O Hf O O Rb Rb Mg O Rb O O Mg Rb Rb Rb", "tags": "0100101101011100000011111000011001011101100101010000111000100011111111112112211222121222121121121111222111121211222221222121222221211211121121111111111111111", "positions_angstrom": [[6.141, 8.973, 7.362], [7.973, 4.814, 12.857], [9.391, 1.949, 9.122], [10.166, 5.298, 6.316], [9.042, 9.758, 13.386], [6.963, 2.756, 8.474], [8.321, 3.187, 9.246], [9.419, 0.663, 12.664], [1.742, 6.793, 5.544], [4.164, 8.725, 10.598], [8.683, 5.002, 6.922], [1.76, 3.4, 13.105], [8.694, 3.552, 12.157], [1.813, 0.444, 16.185], [5.403, 3.307, 6.516], [3.148, 7.397, 7.72], [1.824, 9.548, 8.045], [3.17, 6.574, 6.316], [3.683, 3.306, 8.494], [4.172, 9.455, 9.111], [6.833, 5.751, 10.695], [8.737, 2.142, 12.994], [2.772, 8.218, 11.269], [3.616, 3.296, 10.135], [4.936, 7.332, 10.22], [0.199, 6.823, 6.066], [8.494, 9.266, 6.638], [4.538, 7.1, 5.587], [6.724, 8.22, 5.066], [3.05, 1.028, 12.804], [1.556, 5.84, 11.746], [7.877, 6.436, 6.7], [0.592, 8.653, 8.632], [2.052, 3.522, 10.535], [10.077, 9.801, 9.115], [9.054, 0.441, 9.577], [1.364, 7.431, 11.398], [4.536, 0.979, 12.068], [7.638, 0.006, 8.876], [9.419, 8.12, 13.232], [1.704, 8.959, 18.026], [3.407, 5.007, 6.567], [8.854, 4.558, 8.495], [10.185, 3.986, 11.663], [5.357, 8.448, 6.005], [9.302, 7.332, 14.575], [4.016, 9.436, 6.347], [3.126, 10.061, 15.907], [8.147, 7.855, 5.856], [7.968, 3.675, 6.236], [6.979, 1.038, 6.529], [7.304, 10.127, 7.349], [1.786, 1.767, 13.43], [5.348, 5.772, 10.032], [4.254, 1.95, 10.727], [4.506, 4.257, 7.483], [0.11, 7.644, 7.468], [5.345, 5.358, 8.396], [4.736, 9.888, 11.547], [3.329, 9.028, 7.795], [9.567, 7.525, 5.088], [6.842, 2.643, 6.864], [7.906, 3.282, 10.77], [5.68, 1.389, 13.031], [0.734, 7.638, 9.888], [7.293, 6.233, 12.271], [4.386, 4.646, 10.684], [1.789, 1.787, 15.066], [6.085, 6.828, 13.033], [1.274, 4.228, 11.774], [8.962, 0.358, 11.144], [0.494, 0.992, 12.825], [10.481, 4.248, 23.581], [3.59, 9.91, 18.244], [8.596, 8.782, 17.86], [10.479, 10.938, 22.056], [5.23, 9.82, 21.769], [7.004, 5.954, 19.815], [5.23, 7.29, 19.436], [5.229, 7.098, 21.57], [5.23, 4.568, 21.76], [6.977, 4.248, 23.579], [3.459, 3.261, 19.605], [8.729, 9.823, 21.763], [5.219, 2.162, 19.446], [6.979, 5.686, 22.05], [10.482, 7.054, 23.521], [10.477, 1.804, 23.533], [6.942, 3.219, 19.64], [1.728, 9.818, 21.764], [10.429, 5.974, 19.916], [5.198, 6.016, 17.888], [1.728, 8.346, 23.153], [5.31, 0.742, 17.952], [3.512, 4.755, 18.071], [8.73, 4.573, 21.767], [5.302, 8.76, 17.823], [3.502, 5.982, 19.883], [7.238, 4.764, 16.068], [6.953, 9.935, 18.442], [5.237, 1.847, 21.572], [8.729, 7.1, 21.567], [3.476, 9.494, 23.583], [6.961, 0.716, 19.974], [3.54, 8.482, 19.665], [2.133, 1.044, 17.667], [6.918, 4.69, 18.034], [1.729, 3.099, 23.158], [8.689, 7.316, 19.444], [5.229, 8.347, 23.156], [1.715, 6.097, 17.999], [8.76, 3.569, 18.021], [10.482, 5.684, 22.05], [3.48, 7.051, 23.525], [1.734, 7.095, 21.567], [10.478, 9.495, 23.58], [3.479, 10.932, 22.055], [10.278, 9.89, 18.201], [6.979, 7.054, 23.524], [6.98, 9.496, 23.582], [8.73, 1.853, 21.572], [1.745, 2.174, 19.449], [1.731, 4.566, 21.763], [8.829, 6.12, 17.826], [3.481, 4.245, 23.58], [3.48, 5.684, 22.05], [8.728, 8.35, 23.152], [5.231, 3.1, 23.154], [3.482, 1.803, 23.524], [8.718, 2.179, 19.488], [1.725, 1.846, 21.575], [6.951, 8.488, 19.805], [8.6, 0.78, 17.984], [6.98, 10.938, 22.057], [10.465, 4.737, 18.247], [10.577, 0.697, 19.746], [10.391, 8.468, 19.655], [8.73, 3.1, 23.158], [3.453, 0.688, 19.865], [1.624, 3.514, 17.845], [6.984, 1.806, 23.532], [10.519, 3.243, 19.756], [5.222, 3.478, 17.822], [1.725, 7.417, 19.481], [10.449, 4.728, 16.053], [3.267, 4.666, 16.062], [8.777, 2.307, 15.765], [5.587, 8.967, 14.716], [8.849, 5.839, 15.844], [8.506, 7.353, 12.05], [4.81, 1.949, 15.652], [0.431, 8.117, 12.514], [0.315, 10.386, 16.168], [1.604, 3.81, 15.901], [8.128, 7.626, 9.404], [1.629, 7.355, 15.619], [5.216, 4.77, 14.374]]}, "run_times": ["melt and quench of 2 cells with the learned potential PET-MAD, 64 runs (157 atoms): 2,213 to 6,063 s each on 4 vCPUs (AMD EPYC, Intel Xeon).", "r²SCAN relaxation, 122 runs (157 atoms): 121 to 1,077 s each on 16 vCPUs (AMD EPYC, Intel Xeon).", "HSE06 single point, 4 runs (157 atoms): 434 to 821 s each on 16 vCPUs (AMD EPYC, Intel Xeon)."]}